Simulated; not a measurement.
{"formula": "YAsS", "space_group": "I4/mmm", "property": "band gap", "method": {"name": "HSE06, without phonons or spin–orbit coupling", "program": "dft", "known_error": "In our tests HSE06 closed several narrow gaps, of up to 0.3 eV, and an optical one of 0.75 eV. A zero can also be false where the real crystal has a lower symmetry."}, "notes": ["The calculation keeps the crystal's symmetry, so it could miss a gap that needs orbitals or charges to order, or atoms to pair."], "caution": "The crystal's structure or ground state is in some doubt; see the notes after the results.", "structure": {"cell": {"a": 3.82, "c": 17.083}, "sites": [["Y", "4e", 0, 0, 0.1461], ["As", "4c", 0, 0.5, 0], ["S", "4e", 0, 0, 0.3127]], "relaxed_in": "r²SCAN", "starting_structure": "a calculated one from the Alexandria database"}, "values": {"band_gap_eV": 0.0}, "ground_state": {"method": "r²SCAN", "program": "dft", "energy_above_hull_meV_per_atom": 33, "band_gap_eV": 0.0, "magnetic_order": "none"}, "notes_on_the_results": {"notes": ["The valence and conduction bands overlap, by at least 0.29 eV.", "The remaining notes are on the crystal's structure and ground state.", "The crystal lies 33 meV per atom above another structure of this formula, one built by analogy with a form of GdAsS, in space group Pnma."]}, "run_times": {"this_property": ["HSE06 single point with band energies (6 atoms, 147 k-points, bands at 12 k-points): 20 s on 16 vCPUs (Intel Xeon)."]}}